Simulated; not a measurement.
{"formula": "Ir2S3", "space_group": "Pbcn", "property": "electronic permittivity and Born charges", "method": {"name": "HSE06 perturbation theory, with the ions held, on the structure from r²SCAN", "program": "dft", "known_error": "In our tests of HSE06 on 19 crystals without moments, the electronic permittivity was typically 2% from the measured one, and at worst 35% too low."}, "notes": ["The indices and the reflectance, at normal incidence, hold well below the gap and above the vibrations, and the polarisability is by Clausius and Mossotti's relation. A single permittivity is a mean over directions, and the single index and the reflectance follow from the mean electronic permittivity. The principal indices are listed lowest first, and the birefringence is their spread.", "Tensors have x along a and y in the plane of a and b, and a Born tensor is that of the atom at its site's listed position, with a row for each direction of the field. An element's sites are numbered in the structure's order.", "The structure's stability wasn't tested in HSE06.", "The values leave out spin–orbit coupling."], "caution": "Some of these results are doubtful; see the notes after them.", "values": {"electronic_permittivity": 13.6, "refractive_index": 3.69, "principal_refractive_indices": [3.592, 3.703, 3.769], "birefringence": 0.176, "reflectance_below_the_gap": 0.329, "electronic_polarisability_Å3_per_formula_unit": 15.2, "electronic_permittivity_tensor": [[12.9, 0, 0], [0, 13.7, 0], [0, 0, 14.2]], "born_charges_e": [{"site": "Ir", "mean": -1.2, "tensor": [[-1.18, 0.32, -1.08], [-0.51, -1.19, -0.44], [-0.69, 0.07, -1.22]]}, {"site": "S1", "mean": 0.76, "tensor": [[1.64, 0, 0.31], [0, 0.31, 0], [0.09, 0, 0.32]]}, {"site": "S2", "mean": 0.82, "tensor": [[0.36, 0.3, 0.11], [0.12, 1.03, 0.62], [-0.18, 0.36, 1.06]]}]}, "structure": {"cell": {"a": 8.502, "b": 6.027, "c": 6.167}, "sites": [["Ir", "8d", 0.1078, 0.2493, 0.0297], ["S", "4c", 0, 0.5452, 0.25], ["S", "8d", 0.1502, 0.1093, 0.391]], "relaxed_in": "r²SCAN", "starting_structure": "a calculated one from the Materials Project"}, "ground_state": {"method": "r²SCAN", "program": "dft", "energy_above_hull_meV_per_atom": 0, "magnetic_order": "none"}, "notes_on_the_results": {"notes": ["Where the gap without exact exchange is narrow or closed, as it is here, HSE06's electronic permittivity can be far off.", "The remaining notes are on the crystal's structure and ground state.", "At its size, the gap in r²SCAN is typically 20 to 40% too narrow, by our tests, and can be under half the real one."]}, "run_times": {"this_property": ["HSE06 single point (20 atoms, 24 k-points): 23 s on 16 vCPUs (AMD EPYC).", "HSE06 DFPT permittivity and Born charges with their ground state (20 atoms, 24 k-points, 384-point k-mesh for the field's response in a reduced basis, 2×2×2 k-mesh for the exact exchange in that response): 81 min on 32 vCPUs (Intel Xeon).", "Together these used 43 vCPU-hours."]}}